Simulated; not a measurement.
{"formula": "SrCa5P4", "space_group": "C2/m", "property": "spin–orbit splittings at the band edges", "method": {"name": "r²SCAN with spin–orbit coupling", "program": "our DFT code", "known_error": "In our tests on 11 semiconductors with no atom heavier than tellurium, r²SCAN's split-off energies were typically 5% under the measured ones (in Carrier and Wei, arXiv:cond-mat/0403409), while its gaps are usually too narrow, and its spin splittings have had only one test against measurement (Sakano et al., arXiv:1205.3005)."}, "notes": ["The bands, and so the gap, were made self-consistent with spin–orbit coupling, with no atom moved.", "The crystal has an inversion, which with time reversal keeps every level twofold, so no band's spins are split.", "Coordinates of k are in the reciprocal axes of the conventional cell."], "caution": "The crystal's structure or ground state is in some doubt; see the notes after the results.", "structure": {"cell": {"a": 16.436, "b": 4.583, "c": 7.246, "beta": 95.22}, "sites": [["Sr", "2a", 0, 0, 0], ["Ca", "2c", 0, 0, 0.5], ["Ca", "4i", 0.3286, 0, 0.0065], ["Ca", "4i", 0.341, 0, 0.5245], ["P", "4i", 0.1909, 0, 0.2435], ["P", "4i", 0.463, 0, 0.2608]], "relaxed_in": "r²SCAN+rVV10", "starting_structure": "a calculated one from the Alexandria database"}, "values": {"r²SCAN_gap_without_the_coupling_eV": 0.84, "r²SCAN_gap_with_the_coupling_eV": 0.84, "valence_top_at": "zone-boundary point k = (1, 0, 0)", "conduction_bottom_at": "near k = (0.97, 0.39, 0)", "valence_spin_splitting_meV": 0, "valence_spin_splitting_coefficient_α_eV_Å": 0, "conduction_spin_splitting_meV": 0, "conduction_spin_splitting_coefficient_α_eV_Å": 0}, "ground_state": {"method": "r²SCAN+rVV10", "program": "our DFT code", "energy_above_hull_meV_per_atom": 85, "magnetic_order": "none"}, "repeats": [{"of": "a study of the band edges with spin–orbit coupling", "report": ["VASP calculated the crystal again in r²SCAN with spin–orbit coupling, self-consistently and with no atom moved. VASP's levels were taken at the k-points of our DFT code's edges. The bands without the coupling are our DFT code's.", "Band gap with the coupling: 0.84 eV, indirect, from the zone-boundary point k = (1, 0, 0) to a point near k = (0.97, 0.39, 0). Here k is in the reciprocal axes of the conventional cell.", "Without the coupling, neither edge is a threefold level that lies clear of the other bands, so no split-off energy is given.", "The crystal has an inversion, which with time reversal keeps every level twofold, so no band's spins are split."]}], "notes_on_the_results": {"notes": ["Without the coupling, neither edge is a threefold level that lies clear of the other bands, so no split-off energy is given.", "The remaining notes are on the crystal's structure and ground state.", "At its size, the gap in r²SCAN+rVV10 is typically 20 to 40% too narrow, by our tests, and can be under half the real one."]}, "run_times": {"this_property": ["Our DFT code, r²SCAN single point, 2 runs (10 atoms): 7 s (36 k-points) and 14 s (162 k-points) on 4 vCPUs (AMD EPYC).", "Our DFT code, r²SCAN single point with band energies (10 atoms, 120 k-points, bands at 159 k-points): 9 s on 16 vCPUs (AMD EPYC).", "Our DFT code, r²SCAN single point with band energies, 2 runs (10 atoms, 120 k-points): 16 s (bands at 24 k-points) and 16 s (bands at 15 k-points) on 4 vCPUs (AMD EPYC).", "Our DFT code, r²SCAN+SOC single point with band energies (10 atoms, 60 k-points, with a search for the band edges over many further k-points): 14 s on 16 vCPUs (AMD EPYC).", "Together these used 9.7 vCPU-minutes."]}}